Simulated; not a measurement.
{"property": "hyperfine couplings of a paramagnetic defect, as ESR and ENDOR would see them", "host": "quartz-type GeO₂", "formula": "GeO2", "defect": "Al on a site of Ge next to Si on a site of Ge", "symbol": "Al_Ge–Si_Ge", "charge": 1, "spin_S": "1", "method": "Every coupling is calculated by DFT, and not measured, in the plane-wave PAW program VASP 6.6.1 (a patched build), with the tensors as in Szász, Hornos, Marsman and Gali (Phys. Rev. B 88, 075202). Each is under its method's name: the screened hybrid HSE06; DD-PBE0, an unscreened hybrid with a share of 1/ε∞ = 0.339 of exact exchange (with ε∞ from r²SCAN in our DFT code); the meta-GGA r²SCAN; or the GGA PBEsol. With less exact exchange a trapped carrier tends to spread further. The cell has 126 sites, on r²SCAN's lattice from our DFT code, with the Γ point alone, a cutoff of 400 eV and the PAW files Al_GW, Ge_d_GW, O and Si_GW. The starting structure and the spin came from an earlier search over sites, shapes and spins, in r²SCAN and HSE06 in our DFT code. HSE06 relaxed it at that spin, aiming at forces under 0.05 eV/Å. Each method was then made self-consistent at that one structure and spin, from HSE06's orbitals. The contact term includes VASP's perturbative term for the core's polarisation at O, which VASP finds with a GGA's potential in every method. It leaves out the frozen core's polarisation at Al, Ge and Si. No zero-field splitting is given, since this method can't give one for spins on heavier atoms or on separate anions. The calculation is scalar-relativistic, with no spin–orbit coupling, and so has no g shift and no orbital term. It has no vibrations either. Nuclear spins, moments and abundances are from EasySpin's table, after Stone (IAEA INDC(NDS)-0658 and 0650).", "lab_check": "For nuclei other than transition-metal guests' own, the method passed its check against 73 measured couplings of 45 centres: HSE06's median error in a coupling's size was 7%, with 65 within 30%. DD-PBE0's was 7%, r²SCAN's 10% and PBEsol's 19%. HSE06's median error in 16 measured quadrupole couplings' sizes was 8%, and 58 of 71 centres had the point group of their source's model. Signs weren't checked, and many of the measured values were read from abstracts or from others' tables. Another 8 measured centres have no finished calculation.", "known_error": "In tests in HSE06 on a few centres, the largest coupling of the atom with the most spin changed by up to 7% in a cell twice as large (5 centres, in SiC, AlN, Si₃N₄ and HfO₂), by up to 3% with a higher cutoff and finer grids (9 centres), and by under 1% when relaxed further (10). In the first two of those tests, weaker couplings changed by up to 11% and 6%. All of those were at the Γ point. For five more centres in smaller cells of InGaZnO₄, In₂O₃ and ZnO, three of them at a mean-value point, the higher cutoff and finer grids changed none by over 4%. In narrower gaps the spin reaches further, and the errors are larger: for Se⁺ in Si, in PBEsol, 512 sites on a mesh changed the nearest Si's coupling by about 20%, and a weaker one by over a factor of two. Each PAW file was tested on a few small radicals or free ions, against all-electron X2C in PySCF in the same functional, with the coupling's operator by our own code. Each isotope below has VASP's error in a for the worst test with s-like spin, and for the worst with pure p or d spin, whose a comes from polarisation alone, where there was such a test. Those errors are percentages of the all-electron HSE06 value, and a positive one lies on the side away from zero. With p or d spin, much of r²SCAN's and PBEsol's difference from HSE06 in a is this error in the core's treatment, so b and the atoms' spins compare the functionals more fairly. The field gradients weren't tested in that way. Quadrupole couplings of B, Zn, Ga, Ge and In may be somewhat off. Searching 61 defects again, with three times the random moves, found a lower state at 7 of their 183 stable charges (4%).", "definitions": "Couplings are for H = S·A·I, with the state's whole spin S, and include the sign of the isotope's magnetic moment. The isotropic part a is the contact term. The axial part b is half of the dipolar principal value of largest size, so an axial tensor has a + 2b along its axis and a − b across it. At g = 2, 28.0 MHz splits a line by 1 mT. Vzz is the electric field gradient's principal value of largest size, and η is |Vxx − Vyy|/|Vzz|. In the methods other than HSE06, b and Vzz are from the principal values whose axes lie nearest to HSE06's. An atom's spin is the net spin, in electrons, of all the space that is nearer to it than to any other atom, so a vacancy's is shared among its neighbours. The parts by angular momentum are those within its PAW sphere, which misses much of a diffuse orbital and can take in some of a neighbour's. Places are in Å from the defect's middle. They and the axes are in the Cartesian frame of the primitive cell below. A small v is a vacancy.", "notes": ["The quadrupole coupling of Al may be somewhat too small, through its PAW file."], "structure_in_HSE06": {"in_words": "One Al lies on a 4-fold site of Ge, with 4 O at 1.68 to 1.84 Å. One Si lies on a 4-fold site of Ge, with 4 O at 1.60 to 1.70 Å. Those two atoms are 3.28 Å apart.", "atoms_as_element_x_y_z_spin": ["Al -1.30 0.16 0.99 -0.02", "Si 1.30 -0.16 -0.99 -0.02", "O 2.69 -0.35 -0.24 0.07", "O 0.68 -1.56 -1.46 0.00", "O 1.19 0.93 -2.17 0.06", "O -1.27 -0.73 2.42 0.08", "O -2.15 -0.27 -0.40 0.10", "O 0.32 0.51 0.23 0.77", "O -1.80 1.80 1.67 0.86"]}, "spin_on_all_atoms_by_element": {"HSE06": {"Al": -0.02, "Ge": -0.01, "O": 2.05, "Si": -0.01}, "DD-PBE0": {"Al": -0.02, "Ge": -0.01, "O": 2.04, "Si": -0.01}, "r²SCAN": {"Al": -0.02, "Ge": -0.02, "O": 2.06, "Si": -0.02}, "PBEsol": {"Al": -0.01, "Ge": -0.02, "O": 2.04, "Si": -0.01}}, "isotopes": {"²⁷Al": {"I": "5/2", "γ/2π_MHz/T": 11.103, "Q_barn": 0.1466, "natural_abundance_percent": 100.0, "tests_on_radicals": {"with s-like spin": {"all_electron_a_in_HSE06_MHz": 640, "VASP's_error_percent": {"HSE06": -1, "r²SCAN": -5, "PBEsol": 0}}, "with pure p spin": {"all_electron_a_in_HSE06_MHz": -118, "VASP's_error_percent": {"HSE06": 4, "r²SCAN": 11, "PBEsol": -4}}, "VASP's_error_in_b_in_HSE06_percent": 0}}, "²⁹Si": {"I": "1/2", "γ/2π_MHz/T": -8.465, "natural_abundance_percent": 4.6832, "tests_on_radicals": {"with s-like spin": {"all_electron_a_in_HSE06_MHz": -416, "VASP's_error_percent": {"HSE06": 1, "r²SCAN": -5, "PBEsol": 2}}, "with pure p spin": {"all_electron_a_in_HSE06_MHz": -145, "VASP's_error_percent": {"HSE06": 3, "r²SCAN": -15, "PBEsol": 8}}, "VASP's_error_in_b_in_HSE06_percent": -1}}, "¹⁷O": {"I": "5/2", "γ/2π_MHz/T": -5.774, "Q_barn": -0.0256, "natural_abundance_percent": 0.038, "tests_on_radicals": {"with s-like spin": {"all_electron_a_in_HSE06_MHz": -275, "VASP's_error_percent": {"HSE06": 3, "r²SCAN": 15, "PBEsol": 6}}, "with pure p spin": {"all_electron_a_in_HSE06_MHz": -58.8, "VASP's_error_percent": {"HSE06": 5, "r²SCAN": 69, "PBEsol": 19}}, "VASP's_error_in_b_in_HSE06_percent": 2}}, "⁷³Ge": {"I": "9/2", "γ/2π_MHz/T": -1.49, "Q_barn": -0.19, "natural_abundance_percent": 7.73, "tests_on_radicals": {"with s-like spin": {"all_electron_a_in_HSE06_MHz": -209, "VASP's_error_percent": {"HSE06": -3, "r²SCAN": -4, "PBEsol": 0}}, "with pure p spin": {"all_electron_a_in_HSE06_MHz": -60.2, "VASP's_error_percent": {"HSE06": -12, "r²SCAN": -18, "PBEsol": 1}}, "VASP's_error_in_b_in_HSE06_percent": -1}}}, "about_the_shells": "No symmetry was imposed on the runs. The approximate point group has those of the crystal's operations that keep the nearby atoms within 0.07 Å (0.2 Å in a flexible network, if its bonds match), and the main spins and their couplings within 15%, in HSE06 or on a mesh if one was run. Spins and tensors are averaged over it, since the supercell and its k-point often have less symmetry than the defect. Where they split like nuclei by more than that, the group found is too low. A shell is the nuclei of one element that lie about as far from the defect's middle and whose principal values match within about 5% of the largest, by symmetry or by chance. Its values are their mean, and its place, neighbours and axis are those of one of them. Only the defect's own atoms, those with the most spin and the most strongly coupled are given, and none that lies nearly as close to the defect's image in the next cell. The values are for one frozen structure, whose spin can be gathered on fewer atoms than ESR finds. A real centre that hops or tunnels between like distortions shows their average, and one on another of the host's sites may differ.", "approximate_point_group": "C1", "shells": [{"nucleus": "²⁷Al", "count": 1, "role": "the defect's own", "place_Å": "-1.30 0.16 0.99", "from_the_nearest_atom_with_the_most_spin_Å": 1.84, "neighbours": "4 O at 1.68 to 1.84 Å", "spin_on_each_atom": {"HSE06": -0.018, "DD-PBE0": -0.016, "r²SCAN": -0.022, "PBEsol": -0.014}, "spin_in_its_sphere_in_HSE06": {"s": -0.006, "p": -0.013, "d": -0.003}, "isotropic_a_MHz": {"HSE06": -24.2, "DD-PBE0": -24.7, "r²SCAN": -24.3, "PBEsol": -19.3}, "axial_b_MHz": {"HSE06": -0.77, "DD-PBE0": -0.83, "r²SCAN": -0.52, "PBEsol": -0.29}, "principal_values_in_HSE06_MHz": [-25.7, -23.9, -23.0], "axis_of_b_in_HSE06": "0.57 -0.30 0.77", "quadrupole_coupling_eQVzz/h_MHz": {"HSE06": -18.0, "DD-PBE0": -18.8, "r²SCAN": -15.9, "PBEsol": -14.9}, "η_in_HSE06": 0.36}, {"nucleus": "²⁹Si", "count": 1, "role": "the defect's own", "place_Å": "1.30 -0.16 -0.99", "from_the_nearest_atom_with_the_most_spin_Å": 4.53, "neighbours": "4 O at 1.60 to 1.70 Å", "spin_on_each_atom": {"HSE06": -0.015, "DD-PBE0": -0.014, "r²SCAN": -0.016, "PBEsol": -0.01}, "spin_in_its_sphere_in_HSE06": {"s": -0.004, "p": -0.01, "d": -0.004}, "isotropic_a_MHz": {"HSE06": 14.3, "DD-PBE0": 14.8, "r²SCAN": 13.9, "PBEsol": 11.5}, "axial_b_MHz": {"HSE06": -0.39, "DD-PBE0": -0.43, "r²SCAN": -0.23, "PBEsol": -0.22}, "principal_values_in_HSE06_MHz": [15.1, 14.3, 13.6]}, {"nucleus": "¹⁷O", "count": 1, "role": "the one with the most spin in HSE06", "place_Å": "-1.80 1.80 1.67", "neighbours": "1 Al at 1.84 Å and 1 Ge at 1.86 Å", "spin_on_each_atom": {"HSE06": 0.864, "DD-PBE0": 0.914, "r²SCAN": 0.739, "PBEsol": 0.579}, "spin_in_its_sphere_in_HSE06": {"s": 0.013, "p": 0.686}, "isotropic_a_MHz": {"HSE06": -24.9, "DD-PBE0": -29.3, "r²SCAN": -43.3, "PBEsol": -9.95}, "core's_part_of_a_in_HSE06_MHz": 54.3, "axial_b_MHz": {"HSE06": -64.2, "DD-PBE0": -67.4, "r²SCAN": -55.6, "PBEsol": -42.1}, "principal_values_in_HSE06_MHz": [-153, 40.2, 38.3], "axis_of_b_in_HSE06": "0.65 -0.18 0.73", "quadrupole_coupling_eQVzz/h_MHz": {"HSE06": -13.4, "DD-PBE0": -14.4, "r²SCAN": -10.9, "PBEsol": -7.08}, "η_in_HSE06": 0.69}, {"nucleus": "¹⁷O", "count": 1, "place_Å": "0.32 0.51 0.23", "from_the_nearest_atom_with_the_most_spin_Å": 2.87, "neighbours": "1 Si at 1.70 Å and 1 Al at 1.82 Å", "spin_on_each_atom": {"HSE06": 0.766, "DD-PBE0": 0.841, "r²SCAN": 0.627, "PBEsol": 0.509}, "spin_in_its_sphere_in_HSE06": {"s": 0.011, "p": 0.619}, "isotropic_a_MHz": {"HSE06": -23.5, "DD-PBE0": -28.1, "r²SCAN": -37.3, "PBEsol": -9.32}, "core's_part_of_a_in_HSE06_MHz": 49.1, "axial_b_MHz": {"HSE06": -58.5, "DD-PBE0": -63.7, "r²SCAN": -48.3, "PBEsol": -37.9}, "principal_values_in_HSE06_MHz": [-141, 35.3, 34.7], "axis_of_b_in_HSE06": "0.55 -0.42 0.72", "quadrupole_coupling_eQVzz/h_MHz": {"HSE06": -12.4, "DD-PBE0": -13.9, "r²SCAN": -9.52, "PBEsol": -6.77}, "η_in_HSE06": 0.64}, {"nucleus": "¹⁷O", "count": 1, "place_Å": "-2.15 -0.27 -0.40", "from_the_nearest_atom_with_the_most_spin_Å": 2.95, "neighbours": "1 Al at 1.68 Å and 1 Ge at 1.73 Å", "spin_on_each_atom": {"HSE06": 0.103, "DD-PBE0": 0.067, "r²SCAN": 0.158, "PBEsol": 0.183}, "spin_in_its_sphere_in_HSE06": {"s": 0.003, "p": 0.091}, "isotropic_a_MHz": {"HSE06": -6.82, "DD-PBE0": -6.2, "r²SCAN": -11.4, "PBEsol": -6.21}, "core's_part_of_a_in_HSE06_MHz": 7.31, "axial_b_MHz": {"HSE06": -6.02, "DD-PBE0": -3.96, "r²SCAN": -9.0, "PBEsol": -9.73}, "principal_values_in_HSE06_MHz": [-18.9, -3.49, 1.89], "axis_of_b_in_HSE06": "0.51 0.82 -0.26", "quadrupole_coupling_eQVzz/h_MHz": {"HSE06": -5.22, "DD-PBE0": -5.52, "r²SCAN": -4.62, "PBEsol": -4.58}, "η_in_HSE06": 0.09}, {"nucleus": "¹⁷O", "count": 1, "place_Å": "1.19 0.93 -2.17", "from_the_nearest_atom_with_the_most_spin_Å": 4.94, "neighbours": "1 Si at 1.60 Å and 1 Ge at 1.76 Å", "spin_on_each_atom": {"HSE06": 0.062, "DD-PBE0": 0.047, "r²SCAN": 0.079, "PBEsol": 0.085}, "spin_in_its_sphere_in_HSE06": {"s": 0.002, "p": 0.056}, "isotropic_a_MHz": {"HSE06": -4.01, "DD-PBE0": -4.34, "r²SCAN": -5.29, "PBEsol": -2.26}, "core's_part_of_a_in_HSE06_MHz": 4.63, "axial_b_MHz": {"HSE06": -5.67, "DD-PBE0": -4.54, "r²SCAN": -6.78, "PBEsol": -6.81}, "principal_values_in_HSE06_MHz": [-15.4, 1.72, 1.61], "axis_of_b_in_HSE06": "-0.62 0.35 0.70", "quadrupole_coupling_eQVzz/h_MHz": {"HSE06": -6.12, "DD-PBE0": -6.3, "r²SCAN": -5.73, "PBEsol": -5.71}, "η_in_HSE06": 0.19}, {"nucleus": "¹⁷O", "count": 1, "place_Å": "2.69 -0.35 -0.24", "from_the_nearest_atom_with_the_most_spin_Å": 5.33, "neighbours": "1 Si at 1.60 Å and 1 Ge at 1.76 Å", "spin_on_each_atom": {"HSE06": 0.073, "DD-PBE0": 0.057, "r²SCAN": 0.09, "PBEsol": 0.096}, "spin_in_its_sphere_in_HSE06": {"s": 0.001, "p": 0.066}, "isotropic_a_MHz": {"HSE06": -1.48, "DD-PBE0": -1.57, "r²SCAN": -3.95, "PBEsol": -0.98}, "core's_part_of_a_in_HSE06_MHz": 5.51, "axial_b_MHz": {"HSE06": -6.62, "DD-PBE0": -5.46, "r²SCAN": -7.73, "PBEsol": -7.73}, "principal_values_in_HSE06_MHz": [-14.7, 5.17, 5.11], "axis_of_b_in_HSE06": "0.76 -0.16 -0.63", "quadrupole_coupling_eQVzz/h_MHz": {"HSE06": -6.24, "DD-PBE0": -6.4, "r²SCAN": -5.93, "PBEsol": -6.0}, "η_in_HSE06": 0.47}, {"nucleus": "⁷³Ge", "count": 1, "place_Å": "-2.96 2.30 3.03", "from_the_nearest_atom_with_the_most_spin_Å": 1.86, "neighbours": "4 O at 1.71 to 1.86 Å", "spin_on_each_atom": {"HSE06": -0.011, "DD-PBE0": -0.01, "r²SCAN": -0.013, "PBEsol": -0.009}, "spin_in_its_sphere_in_HSE06": {"s": -0.004, "p": -0.012}, "isotropic_a_MHz": {"HSE06": 5.86, "DD-PBE0": 5.7, "r²SCAN": 6.08, "PBEsol": 5.7}, "axial_b_MHz": {"HSE06": 0.18, "DD-PBE0": 0.2, "r²SCAN": 0.2, "PBEsol": 0.14}, "principal_values_in_HSE06_MHz": [6.22, 5.81, 5.54], "axis_of_b_in_HSE06": "-0.66 0.22 0.72", "quadrupole_coupling_eQVzz/h_MHz": {"HSE06": -57.9, "DD-PBE0": -62.1, "r²SCAN": -48.5, "PBEsol": -39.8}, "η_in_HSE06": 0.18}], "agreement_between_methods": {"about": "Each is against HSE06. The overlap is 1 − Σ|s − s′|/Σ(|s| + |s′|) over all atoms, and is 1 where their spins are the same. The counts and the mean are over the shells above that have a principal value of 5 MHz or more in HSE06, and the mean is of the changes' sizes, in the principal value whose axis lies nearest to that of HSE06's largest.", "DD-PBE0": {"overlap_of_the_atoms'_spins": 0.94, "shells_with_the_same_sign_of_a": "8 of 8", "same_strongest_shell": true, "mean_change_in_the_largest_principal_value_percent": 10}, "r²SCAN": {"overlap_of_the_atoms'_spins": 0.87, "shells_with_the_same_sign_of_a": "8 of 8", "same_strongest_shell": true, "mean_change_in_the_largest_principal_value_percent": 16}, "PBEsol": {"overlap_of_the_atoms'_spins": 0.74, "shells_with_the_same_sign_of_a": "8 of 8", "same_strongest_shell": true, "mean_change_in_the_largest_principal_value_percent": 22}}, "host_crystal": {"space_group": "P3_121", "primitive_cell_Å": ["4.9873 0.0000 0.0000", "-2.4936 4.3191 0.0000", "0.0000 0.0000 5.6746"], "supercell_matrix": [[0, 1, -2], [2, -1, 0], [-3, -2, 0]], "nearest_image_Å": 12.4}, "run_times": ["a rough start in PBEsol or PBEsol+U, an HSE06 relaxation, and the couplings in HSE06 and then in the three other methods, in VASP (126 atoms): 7,637 s on 16 vCPUs (AMD EPYC)."]}